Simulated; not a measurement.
{"formula": "Ca2Ge3O8", "space_group": "C2/m", "property": "Raman spectrum", "method": {"name": "harmonic modes at Γ, from force constants, Born charges and Raman tensors by perturbation theory in r²SCAN, with Placzek's formula for a powder's areas at 532 nm and 300 K, off resonance", "program": "The DFT code, with our own scripts for the modes, their symmetries and their areas", "known_error": "In our tests on 40 insulators, half of 110 measured Raman lines were met within 1.4%, and nine in ten within 7%; the line of largest area was the one that is measured strongest in 8 of 10 crystals (whose spectra we took from memory), and no efficiency was set against a measured one."}, "notes": ["Strongest means of largest area. Widths aren't calculated, and a narrow line may stand taller.", "Only a few kinds of bond are examined in naming a mode's motion, so it may also stretch others.", "The remaining notes are on the crystal's structure and ground state.", "The gap in r²SCAN is typically 20 to 30% too narrow, by our tests."], "values": {"lines_allowed_by_symmetry": 18, "strongest_line_cm-1": 709, "strongest_line_percent_of_area": 52, "strongest_line_efficiency_1e-9_per_cm_per_sr": 91, "total_efficiency_1e-9_per_cm_per_sr": 170, "lines": [{"frequency_cm-1": 131, "symmetry": "Bg", "area_percent_of_strongest": 3, "kinetic_energy_and_motion": "Ge 76%, O 23%"}, {"frequency_cm-1": 182, "symmetry": "Bg", "area_percent_of_strongest": "<1", "kinetic_energy_and_motion": "Ge 42%, O 31%, Ca 27%"}, {"frequency_cm-1": 225, "symmetry": "Ag", "area_percent_of_strongest": 7, "kinetic_energy_and_motion": "Ca 88%"}, {"frequency_cm-1": 234, "symmetry": "Ag", "area_percent_of_strongest": 5, "kinetic_energy_and_motion": "Ca 93%"}, {"frequency_cm-1": 261, "symmetry": "Bg", "area_percent_of_strongest": 3, "kinetic_energy_and_motion": "O 67%, Ca 30%"}, {"frequency_cm-1": 283, "symmetry": "Ag", "area_percent_of_strongest": 17, "kinetic_energy_and_motion": "O 95%"}, {"frequency_cm-1": 322, "symmetry": "Bg", "area_percent_of_strongest": 2, "kinetic_energy_and_motion": "Ge 45%, Ca 39%, O 15%"}, {"frequency_cm-1": 354, "symmetry": "Bg", "area_percent_of_strongest": "<1", "kinetic_energy_and_motion": "O 78%, Ge 20%"}, {"frequency_cm-1": 361, "symmetry": "Ag", "area_percent_of_strongest": 2, "kinetic_energy_and_motion": "Ge 71%, O 20%"}, {"frequency_cm-1": 418, "symmetry": "Ag", "area_percent_of_strongest": 3, "kinetic_energy_and_motion": "O 91%"}, {"frequency_cm-1": 462, "symmetry": "Ag", "area_percent_of_strongest": 2, "kinetic_energy_and_motion": "O 96%"}, {"frequency_cm-1": 464, "symmetry": "Bg", "area_percent_of_strongest": 10, "kinetic_energy_and_motion": "O 96%; stretches Ge–O"}, {"frequency_cm-1": 539, "symmetry": "Bg", "area_percent_of_strongest": 1, "kinetic_energy_and_motion": "O 95%; stretches Ge–O"}, {"frequency_cm-1": 556, "symmetry": "Ag", "area_percent_of_strongest": 7, "kinetic_energy_and_motion": "O 91%; stretches Ge–O"}, {"frequency_cm-1": 617, "symmetry": "Ag", "area_percent_of_strongest": 12, "kinetic_energy_and_motion": "O 99%; stretches Ge–O"}, {"frequency_cm-1": 620, "symmetry": "Bg", "area_percent_of_strongest": 5, "kinetic_energy_and_motion": "O 95%; stretches Ge–O"}, {"frequency_cm-1": 709, "symmetry": "Ag", "area_percent_of_strongest": 100, "kinetic_energy_and_motion": "O 98%; stretches Ge–O"}, {"frequency_cm-1": 710, "symmetry": "Ag", "area_percent_of_strongest": 10, "kinetic_energy_and_motion": "O 100%; stretches Ge–O"}], "optical_modes_by_where_symmetry_allows_them": {"Raman": "10Ag + 8Bg", "infrared": "7Au + 11Bu"}, "mean_electronic_permittivity": 3.4}, "structure": {"cell": {"a": 11.143, "b": 5.88, "c": 4.92, "beta": 110.17}, "sites": [["Ca", "4i", 0.2771, 0, 0.8354], ["Ge", "2a", 0, 0, 0], ["Ge", "4h", 0, 0.2642, 0.5], ["O", "4i", 0.0972, 0, 0.4031], ["O", "4i", 0.3948, 0, 0.5387], ["O", "8j", 0.0983, 0.2205, 0.8899]], "relaxed_in": "r²SCAN", "starting_structure": "a calculated one from the Open Quantum Materials Database"}, "ground_state": {"method": "r²SCAN", "program": "dft", "energy_above_hull_meV_per_atom": 18, "magnetic_order": "none"}, "notes_on_the_results": {"notes": ["In the vibration at 709 cm⁻¹, with the largest move of an atom taken as 0.1 Å, the first-order changes of length include +0.01 to +0.07 Å for Ge–O (1.87 to 2.04 Å long, and changing most at 1.87) and −0.10 to −0.01 Å for Ca–O (2.27 to 2.47 Å long, and changing most at 2.27).", "For the three strongest lines, the sites with at least 15% of the kinetic energy are: O2 (65%) and O3 (21%) in the Ag line at 709 cm⁻¹; O2 (77%) in the Ag line at 283 cm⁻¹; O3 (57%) and O1 (35%) in the Ag line at 617 cm⁻¹. An element's sites are numbered in the structure's order.", "A separate calculation of its harmonic spectrum, by frozen waves, found no imaginary mode at its own wavevectors."]}, "run_times": {"this_property": ["r²SCAN DFPT Γ-point phonons, permittivity and Born charges with their ground state (13 atoms, 60 k-points, further k-points of its own for the field's response): 46 s on 4 vCPUs (Intel Xeon 6975P-C).", "r²SCAN DFPT Raman tensors and χ⁽²⁾ with their ground state (13 atoms, 36 k-points, 80-point k-mesh for the density and further k-points of its own for the field's response): 49 s on 16 vCPUs (Intel Xeon).", "Together these used 16 vCPU-minutes."]}}